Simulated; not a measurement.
{"formula": "Sc2NiGa", "space_group": "Fm-3m", "property": "plasma frequency and Fermi velocity", "method": {"name": "r²SCAN", "program": "The DFT code and BoltzTraP2 26.3.1", "known_error": "In our tests on 28 metals, its plasma frequencies missed the measured ones by 13% in the median and were mostly too high, most of all in the magnets Fe and FeSn, at 1.7 and 2.6 times the measured."}, "notes": ["BoltzTraP2 interpolated the bands from 356 irreducible k-points. The sums over the Fermi surface are at 300 K, without spin–orbit coupling. The plasma frequency is Drude's, unscreened. All electrons are taken to have one mean free path λ, which isn't calculated. Correlations that make electrons heavier are left out.", "These are the figures of the magnetic order that is given, and can change much with that order.", "The remaining notes are on the crystal's structure and ground state.", "r²SCAN can give a metal moments that are too large, or that the real one lacks, and can choose the wrong order."], "caution": "The crystal's structure or ground state is in some doubt; see the notes after the results.", "structure": {"cell": {"a": 6.508}, "sites": [["Sc", "8c", 0.25, 0.25, 0.25], ["Ni", "4a", 0, 0, 0], ["Ga", "4b", 0.5, 0.5, 0.5]], "relaxed_in": "r²SCAN", "starting_structure": "a calculated one from the Materials Project"}, "values": {"plasma_frequency_eV": 3.03, "rms_fermi_velocity_1e5_m_per_s": 3.07, "resistivity_times_mean_free_path_1e-16_ohm_m2": 18.4}, "ground_state": {"method": "r²SCAN", "program": "dft", "energy_above_hull_meV_per_atom": 52, "magnetic_order": "antiferromagnetic"}, "notes_on_the_results": {"notes": ["On their own k-mesh, these sums have 0.64 states per eV and atom at the Fermi level.", "The remaining notes are on the crystal's structure and ground state.", "Another structure of this formula, one from Alexandria in space group P4/mmm, lies 19 meV per atom below the crystal."]}, "run_times": {"this_property": ["r²SCAN single point with band energies, 5 runs (8 atoms, 1,728 k-points, spin-polarised): from 14 s (bands at 144 k-points) to 29 s (bands at 356 k-points) on 16 vCPUs (AMD EPYC), summing to 1.9 min.", "BoltzTraP2, band interpolation and Boltzmann transport, 3 runs (8 atoms, 14 bands): from 4 s (60 irreducible k-points) to 6 s (356 irreducible k-points) on 4 vCPUs (AMD EPYC), summing to 15 s.", "Together these used 31 vCPU-minutes."]}}